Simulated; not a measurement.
{"formula": "Y3Ga5O12", "space_group": "Ia-3d", "property": "relaxed structure and ground state", "method": {"name": "BLYP", "program": "dft", "in_general": "The crystal is relaxed with density functional theory in a plane-wave PAW code, using BLYP, a GGA functional, with spin. DFT starts from a learned potential's guess (PET-MAD or PET-OMat) where that lies near the starting structure, and from the starting structure too where the guess goes far. A few collinear magnetic orders are tried wherever a moment survives, and the relaxation keeps the starting symmetry unless such an order lowers it. All this is at 0 K, for perfectly ordered crystals, without zero-point energy, spin–orbit coupling, a Hubbard U or long-range dispersion forces."}, "structure": {"cell": {"a": 12.531}, "sites": [["Y", "24c", 0.125, 0, 0.25], ["Ga", "16a", 0, 0, 0], ["Ga", "24d", 0.375, 0, 0.25], ["O", "96h", 0.0266, 0.0549, 0.6508]], "relaxed_in": "BLYP", "starting_structure": "a measured one from the Crystallography Open Database", "before_relaxation": {"space_group": "Ia-3d", "cell": {"a": 12.273}, "sites": [["Y", "24c", 0.125, 0, 0.25], ["Ga", "16a", 0, 0, 0], ["Ga", "24d", 0.375, 0, 0.25], ["O", "96h", 0.0274, 0.0546, 0.6493]]}}, "values": {"volume_Å3_per_atom": 12.3, "density_g_per_cm3": 5.45, "formation_energy_eV_per_atom": -2.599, "band_gap_eV": 3.29, "least_direct_gap_eV": 3.29, "magnetic_order": "none"}, "measured": ["Measured at an unlisted temperature: a = 12.273 Å (Nakatsuka et al., Acta Crystallographica B, 1995; COD 2101373). The relaxed volume is 6.4% larger. In the measured cell, the relaxed fractional coordinates put every atom within 0.03 Å of its measured place."], "notes_on_the_results": {"notes": ["Relaxed Y₃Ga₅O₁₂: space group Ia-3d, 80 atoms in the primitive cell, 12.30 Å³ per atom, 5.45 g/cm³", "Neighbours: Y has 8 O (4 at 2.37 and 4 at 2.49 Å). Ga1 has 6 O at 2.04 Å [GaO₆ octahedron, angles 84 to 96°]. Ga2 has 4 O at 1.88 Å [GaO₄ tetrahedron, angles 98 to 115°]. O has 2 Ga at 1.88 and 2.04 Å (127° apart) and 2 Y at 2.37 and 2.49 Å. The shortest Y–Ga distance is 3.13 Å, Ga–Ga 3.50 Å and Y–Y 3.84 Å.", "Formation energy: −2.599 eV per atom, from hcp Y (space group P6_3/mmc), α-Ga (space group Cmce) and O₂ molecules.", "Magnetism: no moments survive from a start with parallel spins.", "Band gap (BLYP): 3.29 eV, direct, at Γ."]}, "run_times": {"this_calculation": ["The learned potential PET-MAD, first guess at the structure, which DFT may not use (80 atoms): 13 s on 4 vCPUs (AMD EPYC).", "BLYP single point, 2 runs (80 atoms): 22 s (4×4×4 k-mesh) and 36 s (3×3×3 k-mesh, spin-polarised) on 16 vCPUs.", "BLYP relaxation (80 atoms, 3×3×3 k-mesh, 8 steps): 74 s on 16 vCPUs (AMD EPYC).", "BLYP single point with band energies, 2 runs (80 atoms, 3×3×3 k-mesh): 14 s (bands at 2 k-points) and 18 s (bands at 8 k-points) on 16 vCPUs (AMD EPYC).", "Together these used 45 vCPU-minutes."]}}